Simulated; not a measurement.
{"formula": "ScCu2As2", "space_group": "P-3m1", "property": "relaxed structure and formation energy", "method": {"name": "r²SCAN", "program": "dft", "known_error": "On compounds other than oxides and halides in our tests, it missed measured formation enthalpies by 0.06 eV per atom and volumes by 1.6% on average. Its competing phases and elements may have used any of our builds. Put on one zero, their energies agreed within 0.13 meV per atom in nine of ten, but about one magnetic run in fifty ended in another state."}, "notes": ["A learned potential took the relaxation's first steps, and DFT finished it. No distortion of lower symmetry was looked for, except any that an order of spins or orbitals brings, so the crystal may be unstable against one.", "The hull is built from a list of measured and predicted phases of these elements, in the same method. Most of those were relaxed by a learned potential and then loosely by DFT, which in a few left the potential's cell as it was.", "In our tests the cohesive energies of 22 transition metals missed by 0.4 eV per atom on average, and a compound carries its elements' errors in proportion.", "The states at the Fermi level are averaged over about 0.1 eV.", "The formation energy is relative to hcp Sc (ferromagnetic in r²SCAN, unlike the real metal; the moments lower that metal by about 40 meV per Sc atom), fcc Cu and black As (not its usual form).", "Our list of phases has no other structure of this formula, so none was compared."], "values": {"formation_energy_eV_per_atom": -0.63, "energy_above_hull_meV_per_atom": 10, "cohesive_energy_eV_per_atom": 4.14, "band_gap_eV": 0.0, "states_at_fermi_level_per_eV_per_atom": 0.4, "unenhanced_sommerfeld_coefficient_mJ_per_K2_per_mol_of_atoms": 0.94, "density_g_per_cm3": 6.25, "volume_Å3_per_atom": 17.11, "magnetic_order": "none", "dimensions_of_bonding": 3, "is_polar": false, "nearest_neighbours_Å": {"Cu–As": 2.4, "Sc–As": 2.76}, "neighbours": {"Sc": "6 As at 2.76 Å and 6 Cu at 3.25 Å [ScAs₆ octahedron]", "Cu": "4 As (3 at 2.40 and 1 at 2.46 Å), 3 Cu at 2.85 Å and 3 Sc at 3.25 Å [CuAs₄ tetrahedron]", "As": "4 Cu (3 at 2.40 and 1 at 2.46 Å) and 3 Sc at 2.76 Å"}, "shortest_distances_of_other_pairs_Å": {"Sc–Sc": 3.95}, "lowest_mixture_of_other_formulas": [{"formula": "ScAs", "space_group": "Fm-3m", "share_of_atoms": 0.4, "formation_energy_eV_per_atom": -1.593, "structure_is_from": "the Materials Project"}, {"formula": "Cu", "share_of_atoms": 0.38}, {"formula": "CuAs10", "space_group": "P-1", "share_of_atoms": 0.22, "formation_energy_eV_per_atom": -0.011, "structure_is_by_analogy": true}], "energy_above_that_mixture_meV_per_atom": 10}, "structure": {"cell": {"a": 3.95, "c": 6.331}, "sites": [["Sc", "1a", 0, 0, 0], ["Cu", "2d", "1/3", "2/3", 0.365], ["As", "2d", "1/3", "2/3", 0.7533]], "relaxed_in": "r²SCAN", "before_relaxation": {"source": "a calculated one from the Alexandria database", "space_group": "P-3m1", "cell": {"a": 4.011, "c": 6.275}, "sites": [["Sc", "1a", 0, 0, 0], ["Cu", "2d", "1/3", "2/3", 0.3562], ["As", "2d", "1/3", "2/3", 0.7541]]}}, "notes_on_the_results": {"notes": ["Through its 6 As, Sc shares edges with 6 Sc and 6 Cu, and corners with 12 Cu. Through its 4 As, Cu shares edges with 3 Sc and 3 Cu, and corners with 6 Sc and 6 Cu (Cu–As–Cu 111°).", "No lower state came from starting with parallel spins."]}, "run_times": {"relaxation_and_ground_state": ["The learned potential PET-MAD, first guess at the structure, which DFT may not use (5 atoms): 18 s on 4 vCPUs (AMD EPYC).", "r²SCAN single point, 5 runs (5 atoms): from 5 s (450 k-points, light settings) to 13 s (1,352 k-points) on 4 vCPUs (AMD EPYC), summing to 44 s.", "r²SCAN relaxation (5 atoms, 450 k-points, 7 steps): 12 s on 4 vCPUs (AMD EPYC).", "r²SCAN single point with band energies (5 atoms, 700 k-points, bands at 323 k-points): 14 s on 4 vCPUs (AMD EPYC).", "Together these used 5.9 vCPU-minutes."]}}